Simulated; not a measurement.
{"formula": "TiNbRu2", "space_group": "P4/mmm", "property": "relaxed structure and formation energy", "method": {"name": "r²SCAN", "program": "dft", "known_error": "On alloys and other crystals with few anions or none in our tests, it missed measured formation enthalpies by 0.05 eV per atom and volumes by 1.5% on average. Its competing phases and elements may have used any of our builds. Put on one zero, their energies agreed within 0.13 meV per atom in nine of ten, but about one magnetic run in fifty ended in another state."}, "notes": ["A learned potential took the relaxation's first steps, and DFT finished it. No distortion of lower symmetry was looked for, except any that an order of spins or orbitals brings, so the crystal may be unstable against one.", "The hull is built from a list of measured and predicted phases of these elements, in the same method. Most of those were relaxed by a learned potential and then loosely by DFT, which in a few left the potential's cell as it was.", "In our tests the cohesive energies of 22 transition metals missed by 0.4 eV per atom on average, and a compound carries its elements' errors in proportion.", "The states at the Fermi level are averaged over about 0.1 eV.", "The formation energy is relative to ω-Ti (lower in r²SCAN than its usual form), bcc Nb and hcp Ru."], "values": {"formation_energy_eV_per_atom": -0.545, "energy_above_hull_meV_per_atom": 29, "cohesive_energy_eV_per_atom": 6.47, "band_gap_eV": 0.0, "states_at_fermi_level_per_eV_per_atom": 0.71, "unenhanced_sommerfeld_coefficient_mJ_per_K2_per_mol_of_atoms": 1.68, "density_g_per_cm3": 9.46, "volume_Å3_per_atom": 15.04, "magnetic_order": "none", "dimensions_of_bonding": 3, "is_polar": false, "nearest_neighbours_Å": {"Ti–Ru": 2.65, "Nb–Ru": 2.74}, "neighbours": {"Ti": "8 Ru at 2.65 Å, 4 Ti at 3.08 Å and 2 Nb at 3.16 Å", "Nb": "8 Ru at 2.74 Å, 4 Nb at 3.08 Å and 2 Ti at 3.16 Å", "Ru": "4 Ti at 2.65 Å, 4 Nb at 2.74 Å and 5 Ru (1 at 3.00 and 4 at 3.08 Å)"}, "lowest_mixture_of_other_formulas": [{"formula": "NbRu", "space_group": "Immm", "share_of_atoms": 0.5, "formation_energy_eV_per_atom": -0.309, "structure_is_by_analogy": true}, {"formula": "TiRu", "space_group": "Pm-3m", "share_of_atoms": 0.5, "formation_energy_eV_per_atom": -0.839, "structure_is_from": "the Materials Project"}], "energy_above_that_mixture_meV_per_atom": 29}, "structure": {"cell": {"a": 3.083, "c": 6.329}, "sites": [["Ti", "1a", 0, 0, 0], ["Nb", "1b", 0, 0, 0.5], ["Ru", "2h", 0.5, 0.5, 0.2368]], "relaxed_in": "r²SCAN", "before_relaxation": {"source": "a calculated one from the Alexandria database", "space_group": "P4/mmm", "cell": {"a": 3.076, "c": 6.475}, "sites": [["Ti", "1a", 0, 0, 0], ["Nb", "1b", 0, 0, 0.5], ["Ru", "2h", 0.5, 0.5, 0.2344]]}}, "notes_on_the_results": {"notes": ["Another structure of this formula, one from the Materials Project in space group Fm-3m, lies 14 meV per atom above the crystal.", "No lower state came from starting with parallel or opposed spins."]}, "run_times": {"relaxation_and_ground_state": ["The learned potential PET-MAD, first guess at the structure, which DFT may not use (4 atoms): 15 s on 4 vCPUs (AMD EPYC).", "r²SCAN single point, 9 runs: from 5 s (4 atoms, 150 k-points, spin-polarised) to 11 s (8 atoms, 256 k-points, spin-polarised, light settings) on 4 vCPUs (AMD EPYC), summing to 69 s.", "r²SCAN relaxation (4 atoms, 576 k-points, 7 steps): 8 s on 4 vCPUs (AMD EPYC).", "r²SCAN relaxation (4 atoms, 3,388 k-points, 6 steps): 10 s on 16 vCPUs (AMD EPYC).", "r²SCAN single point with band energies (4 atoms, 810 k-points, bands at 306 k-points): 7 s on 4 vCPUs (AMD EPYC).", "Together these used 9.3 vCPU-minutes."]}}